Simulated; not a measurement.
{"formula": "Ta5MnFe4", "space_group": "P4/mmm", "property": "Bader charges", "method": {"name": "r²SCAN, with Bader's analysis of the density", "program": "our DFT code", "known_error": "In our tests on over 100 crystals, our DFT code's and VASP's mean charges of an element differed by 0.01 e in the median, and by about 0.3 e at most, in perchlorates, where our DFT code's match a calculation with all the electrons."}, "notes": ["Sites are numbered by element in the order of the structure's list, and are given only where an element's atoms differ by 0.05 e or more.", "A Bader charge is not an oxidation state: in a salt it's usually smaller, and in an alloy it also counts how the atoms share the space.", "Our own script averages the atoms' charges, and gives any maximum of the density on a bond between two like atoms of a non-metal or metalloid to those atoms.", "Electrons between the atoms, as in an electride, count as an atom's unless the density has a maximum there.", "The values leave out spin–orbit coupling.", "The remaining notes are on the crystal's structure and ground state.", "r²SCAN puts the magnetic metals Cr, Fe and Co too low in energy beside many of their compounds, so one that has been made can seem unstable, most of all where that element is among its competing phases.", "r²SCAN can give a metal moments that are too large, or that the real one lacks, and can choose the wrong order."], "structure": {"cell": {"a": 3.056, "c": 15.31}, "sites": [["Ta", "1a", 0, 0, 0], ["Ta", "2g", 0, 0, 0.2005], ["Ta", "2g", 0, 0, 0.4009], ["Mn", "1d", 0.5, 0.5, 0.5], ["Fe", "2h", 0.5, 0.5, 0.1004], ["Fe", "2h", 0.5, 0.5, 0.3016]], "relaxed_in": "r²SCAN", "starting_structure": "a calculated one from the Alexandria database"}, "values": {"mean_charges_e": {"Ta": 0.81, "Mn": -0.72, "Fe": -0.84}, "charges_of_unlike_sites_e": {"Ta1": 0.83, "Ta2": 0.84, "Ta3": 0.78}, "mean_basin_volumes_Å3": {"Ta": 14.6, "Mn": 13.8, "Fe": 14.0}}, "ground_state": {"method": "r²SCAN", "program": "our DFT code", "energy_above_hull_meV_per_atom": 38, "magnetic_order": "ferromagnetic"}, "run_times": {"this_property": ["Our DFT code, r²SCAN single point with Bader charges (10 atoms, 676 k-points, spin-polarised): 31 s on 16 vCPUs (AMD EPYC)."]}}